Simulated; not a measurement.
{"formula": "Ag2S", "space_group": "Cmcm", "property": "band gap under pressure", "method": {"name": "r²SCAN, from cells of slightly less and more volume with the shape and atoms relaxed, at 0 K", "program": "dft", "known_error": "In our tests of r²SCAN on nine mostly stiff crystals without moments, the gap's dE/d ln V was on average 1.0 eV from the measured one and its dE/dP 7 meV per GPa, though a soft crystal's error per GPa can be many times that."}, "notes": ["The remaining notes are on the crystal's structure and ground state.", "r²SCAN puts Cu's and Ag's filled d levels too high, so such a compound's gap is typically 0.6 to 1.1 eV too narrow, and can close."], "caution": "Some of these results are doubtful; see the notes after them.", "values": {"gap_slope_with_pressure_meV_per_GPa": null, "gap_slope_with_log_volume_eV": null, "least_direct_gap_slope_with_log_volume_eV": null, "hydrostatic_bulk_modulus_GPa": 24.6}, "structure": {"cell": {"a": 4.76, "b": 6.963, "c": 7.378}, "sites": [["Ag", "4a", 0, 0, 0], ["Ag", "4c", 0, 0.387, 0.25], ["S", "4c", 0, 0.775, 0.25]], "relaxed_in": "r²SCAN", "starting_structure": "a calculated one from the Materials Project"}, "ground_state": {"method": "r²SCAN", "program": "dft", "energy_above_hull_meV_per_atom": 0, "band_gap_eV": 1.49, "magnetic_order": "none"}, "notes_on_the_results": {"notes": ["With 2% less and more volume (steps of 0.02 in ln V), and the shape and atoms relaxed, the pressure changes by +0.57 and −0.41 GPa, which is a bulk modulus of 24.6 GPa. Each 1% of volume changes a by −0.21%, b by 0.43% and c by 0.77%.", "The r²SCAN gap changes by −182 meV when squeezed and by +84 meV when stretched. Those make no single slope. The squeezed side alone gives a dE/d ln V of 9.10 eV and the stretched side 4.18, and neither counts as a result.", "The least direct gap changes by −22 meV when squeezed and by −15 meV when stretched. Those make no single slope. The squeezed side alone gives a dE/d ln V of 1.08 eV and the stretched side −0.76, and neither counts as a result.", "The remaining notes are on the crystal's structure and ground state.", "The crystal's relaxation began in space group C2/m with 6 atoms in the primitive cell, and ended within 0.03 Å of the higher symmetry of space group Cmcm.", "Only estimates put some other structures of this formula higher, so one may still be lower. They rest partly on a stored DFT result in the DFT code's r²SCAN+rVV10, shifted by a fit to the scale of the DFT code's r²SCAN, and partly on a structure that a learned potential relaxed, and DFT didn't."]}, "run_times": {"this_property": ["r²SCAN relaxation in a fixed cell, 9 runs (6 atoms, 324 k-points): from 7 s (1 step) to 22 s (4 steps) on 16 vCPUs (Intel Xeon), summing to 2.1 min.", "r²SCAN single point with band energies, 3 runs (6 atoms): from 10 s (96 k-points, bands at 73 k-points) to 14 s (75 k-points, bands at 79 k-points) on 4 vCPUs (Intel Xeon), summing to 37 s.", "Together these used 36 vCPU-minutes."]}}